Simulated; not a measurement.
{"formula": "YMnGa2", "space_group": "Cmcm", "property": "relaxed structure and formation energy", "method": {"name": "r²SCAN", "program": "dft", "known_error": "On magnetic metals in our tests, it missed measured formation enthalpies by 0.08 eV per atom and volumes by 2% on average. Its competing phases and elements may have used any of our builds. Put on one zero, their energies agreed within 0.13 meV per atom in nine of ten, but about one magnetic run in fifty ended in another state."}, "notes": ["A learned potential took the relaxation's first steps, and DFT finished it. No distortion of lower symmetry was looked for, except any that an order of spins or orbitals brings, so the crystal may be unstable against one.", "The hull is built from a list of measured and predicted phases of these elements, in the same method. Most of those were relaxed by a learned potential and then loosely by DFT, which in a few left the potential's cell as it was.", "In our tests the cohesive energies of 22 transition metals missed by 0.4 eV per atom on average, and a compound carries its elements' errors in proportion.", "The states at the Fermi level are averaged over about 0.1 eV.", "The formation energy is relative to hcp Y (ferromagnetic in r²SCAN, unlike the real metal; the moments lower that metal by about 40 meV per Y atom), antiferromagnetic δ-Mn (lower in r²SCAN than its usual form) and α-Ga.", "Our list of phases has no other structure of this formula, so none was compared.", "A non-collinear magnetic order, of which none was calculated, may be lower.", "r²SCAN can give a metal moments that are too large, or that the real one lacks, and can choose the wrong order."], "structure": {"cell": {"a": 4.354, "b": 10.611, "c": 6.494}, "sites": [["Y", "4c", 0, 0.0776, 0.25], ["Mn", "4c", 0, 0.7925, 0.25], ["Ga", "8f", 0, 0.3741, 0.0564]], "relaxed_in": "r²SCAN", "before_relaxation": {"source": "a calculated one from the Alexandria database", "space_group": "Cmcm", "cell": {"a": 4.308, "b": 10.541, "c": 6.561}, "sites": [["Y", "4c", 0, 0.0756, 0.25], ["Mn", "4c", 0, 0.7916, 0.25], ["Ga", "8f", 0, 0.3692, 0.0552]]}}, "values": {"formation_energy_eV_per_atom": -0.546, "energy_above_hull_meV_per_atom": 34, "cohesive_energy_eV_per_atom": 3.8, "band_gap_eV": 0.0, "states_at_fermi_level_per_eV_per_atom": 0.49, "unenhanced_sommerfeld_coefficient_mJ_per_K2_per_mol_of_atoms": 1.16, "density_g_per_cm3": 6.27, "volume_Å3_per_atom": 18.75, "magnetic_order": "ferromagnetic", "kind_of_order_is_decided_in_this_method": true, "net_moment_μB_per_formula_unit": 3.4, "dimensions_of_bonding": 3, "is_polar": false, "nearest_neighbours_Å": {"Ga–Ga": 2.51, "Mn–Ga": 2.66, "Y–Ga": 2.99}, "neighbours": {"Y": "10 Ga (4 at 2.99, 4 at 3.31 and 2 at 3.39 Å), 5 Mn (1 at 3.03, 2 at 3.15 and 2 at 3.53 Å) and 2 Y at 3.64 Å", "Mn": "6 Ga at 2.66 Å and 3 Y (1 at 3.03 and 2 at 3.15 Å)", "Ga": "2 Ga at 2.51 and 2.77 Å, 3 Mn at 2.66 Å and 5 Y (2 at 2.99, 2 at 3.31 and 1 at 3.39 Å)"}, "lowest_mixture_of_other_formulas": [{"formula": "YGa2", "space_group": "P6/mmm", "share_of_atoms": 0.75, "formation_energy_eV_per_atom": -0.773, "structure_is_from": "the Materials Project"}, {"formula": "Mn", "share_of_atoms": 0.25}], "energy_above_that_mixture_meV_per_atom": 34}, "notes_on_the_results": {"notes": ["The relaxed crystal is itself among the listed phases, one built by analogy with a form of YNiGa₂."]}, "run_times": {"relaxation_and_ground_state": ["The learned potential PET-OMat, first guess at the structure, which DFT may not use (8 atoms): 11 s on 4 vCPUs (Intel Xeon).", "r²SCAN single point, 6 runs (8 atoms, spin-polarised): from 9 s (72 k-points) to 26 s (300 k-points, light settings) on 4 vCPUs (Intel Xeon), summing to 2.0 min.", "r²SCAN single point, 10 runs (spin-polarised): from 8 s (16 atoms, 160 k-points, light settings) to 40 s (32 atoms, 96 k-points, light settings) on 16 vCPUs, summing to 2.7 min.", "r²SCAN relaxation, 2 runs (spin-polarised, 6 steps): 15 s (8 atoms, 300 k-points) and 25 s (16 atoms, 180 k-points) on 16 vCPUs (AMD EPYC).", "r²SCAN single point with band energies (8 atoms, 600 k-points, bands at 262 k-points, spin-polarised): 23 s on 16 vCPUs (AMD EPYC).", "Together these used 69 vCPU-minutes."]}}